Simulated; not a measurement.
{"formula": "Yb2ScNbO6", "space_group": "Fm-3m", "property": "electric field gradients and quadrupole couplings", "method": {"name": "r²SCAN", "program": "dft", "known_error": "In our tests on 74 crystals, 83 quadrupole couplings of various elements lay typically 10% from the measured ones, and within 25% four times in five, though small ones can be far off."}, "notes": ["The gradients are for atoms at rest. Vzz is the tensor's principal value of largest size. A coupling is the size of eQVzz/h, for the isotope's tabulated quadrupole moment Q (Stone, IAEA, INDC(NDS)-0833, 2021).", "Spin–orbit coupling is left out, which can move the gradients at and beside Yb. In our tests it moved some heavy elements' by next to nothing, and Bi's in Bi₂Se₃ by over half.", "The remaining notes are on the crystal's structure and ground state.", "r²SCAN binds trivalent Yb too weakly, by about 0.6 eV for each Yb atom beyond its usual error, and divalent YbCl₂ by 0.4, in our tests against measurement.", "r²SCAN puts ytterbium's filled 4f states too high, so the real gap may be much wider than r²SCAN's.", "With spin–orbit coupling a gap in r²SCAN is usually too narrow, so it needn't be nearer the real one than the gap without."], "structure": {"cell": {"a": 8.001}, "sites": [["Yb", "8c", 0.25, 0.25, 0.25], ["Sc", "4a", 0, 0, 0], ["Nb", "4b", 0.5, 0.5, 0.5], ["O", "24e", 0.2543, 0, 0]], "relaxed_in": "r²SCAN", "starting_structure": "a calculated one from the Alexandria database"}, "values": {"sites": {"Yb": {"Vzz_1e21_V_per_m2": 0.0}, "Sc": {"Vzz_1e21_V_per_m2": 0.0}, "Nb": {"Vzz_1e21_V_per_m2": 0.0}, "O": {"Vzz_1e21_V_per_m2": -2.48, "asymmetry": 0.0, "Vzz_axis": "along ⟨100⟩ (along its bonds to Nb and Sc)", "isotope": "17O", "quadrupole_coupling_size_MHz": 1.54, "highest_NQR_line_MHz": 0.461}}}, "ground_state": {"method": "r²SCAN", "program": "dft", "energy_above_hull_meV_per_atom": 218, "magnetic_order": "none"}, "notes_on_the_results": {"notes": ["Among the atoms of O, Vzz lies along 3 different directions.", "By Löwdin's projections, O's p orbital along the axis of Vzz holds 1.66 electrons, and the two across it 1.66 each on average. These counts move charge from anions to cations, so they compare only between sites with like neighbours, and to about 0.03 electron. In our tests an imbalance of under 0.2 electron followed the gradient poorly.", "The remaining notes are on the crystal's structure and ground state.", "Another structure of this formula, one built by analogy with a form of Ca₂ScNbO₆, in space group P2_1/c, lies 197 meV per atom below the crystal.", "Spin–orbit coupling takes the ground state's density of states at the Fermi level from 0.00 to 2.30 per eV per atom."]}, "run_times": {"this_property": ["r²SCAN single point with electric field gradients (10 atoms, 7×7×7 k-mesh): 13 s on 4 vCPUs (Intel Xeon).", "r²SCAN single point (10 atoms, 7×7×7 k-mesh): 10 s on 4 vCPUs (Intel Xeon).", "Together these used 92 vCPU-seconds."]}}